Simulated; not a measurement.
{"formula": "Rb2ZnH4", "space_group": "Pnma", "property": "point defect", "of": {"defect": "Zn vacancy"}, "method": {"name": "r²SCAN supercell at one k-point, searched from several starting structures in PBEsol, corrected for its size, and set against HSE06's band edges", "program": "VASP 6.6.1, with our DFT code for the band edges and the permittivity, and pydefect 0.10.1 for the correction"}, "notes": ["Charges from +2 to −2 were calculated, in a supercell of 56 atoms whose images lie 10.1 Å apart. There, at one mean-value k-point, away from Γ, VASP relaxed 33 defect structures with PBEsol, and then, with r²SCAN, the best at each charge that the defect held. A relaxation stops, often at its first step in the second functional, once it is predicted to gain under 4 meV more in the first or 8 meV in the second, and that gain is counted. One that runs out of steps may have up to 50 meV left. The size correction (after Kumagai and Oba) uses a static permittivity of 6.5 to 7.2 by axis.", "At a charge of 0 or above, the vacancy's holes can bond the anions around it in many ways. So further starting structures brought those anions together, or moved one towards the empty site. The most promising new structures, if any, were also relaxed in r²SCAN, and count where it finds them clearly lower. A still lower one isn't ruled out.", "The remaining notes are on the crystal's structure and ground state.", "The gap in r²SCAN is typically 20 to 30% too narrow, by our tests."], "caution": "Some of these results are doubtful; see the notes after them.", "values": {"host_band_gap_eV": 5.19, "stable_charges": null, "transition_levels": [{"charges": "-1/-2", "above_valence_band_eV": null, "below_conduction_band_eV": null}], "formation_energy_with_fermi_level_at_valence_band_top_eV": {"+2": -3.22, "-1": null, "-2": 10.17}, "formation_energy_with_fermi_level_in_mid_gap_eV": null, "growth_for_these_energies": {"chemical_potentials_from_elements_at_0_K_eV": {"Zn": -0.09}, "in_equilibrium_with": ["elemental Rb", "solid RbZn₁₃ from the Materials Project"]}}, "structure": {"cell": {"a": 8.142, "b": 5.997, "c": 10.55}, "sites": [["Rb", "4c", 0.0172, 0.25, 0.185], ["Rb", "4c", 0.3407, 0.25, 0.9045], ["Zn", "4c", 0.2578, 0.25, 0.5825], ["H", "4c", 0.1949, 0.25, 0.4337], ["H", "4c", 0.459, 0.25, 0.5937], ["H", "8d", 0.1835, 0.0261, 0.652]], "relaxed_in": "r²SCAN", "starting_structure": "a calculated one from the Materials Project"}, "ground_state": {"method": "r²SCAN", "program": "our DFT code", "energy_above_hull_meV_per_atom": 0, "magnetic_order": "none"}, "notes_on_the_results": {"notes": ["Aligned by the mean electrostatic potential, HSE06's valence-band top lies 0.47 eV below r²SCAN's, and its conduction-band bottom 0.14 eV above r²SCAN's, whose gap is 4.58 eV with the supercell's settings. Unless it is said below, a deep level stays put while those edges move, so its depth changes by that edge's shift.", "The level (−1/−2) isn't settled: at a charge of −1, the search for a trapped hole found only one that has at most a quarter of its orbital on any one atom, and whose depth this method can't give. Whatever that state's energy, the charges 0 and −2 cross 4.15 eV above the valence-band top and 1.04 eV below the conduction-band bottom.", "At a charge of −2, its 4 nearest H (at first 1.65 Å away) move about 0.5 Å outwards. At a charge of 0, one H atom nearby moves 2.5 Å, into the empty site, and then has 1 H at 0.79 Å. At a charge of +2, one H atom nearby moves 2.5 Å, into the empty site, and then has 1 H at 0.77 Å, while one other H atom moves 1.8 Å, and 4 atoms have between them formed 2 H–H bonds of 0.77 Å.", "By these energies the crystal can't form from H₂ at 1000 K and 1 bar (−0.71 eV for H), so the growth that needs the least of that gas is taken, whether or not it is the best.", "The following capture's numbers are only for information, and aren't settled, since the energy of one of its two charges isn't. At a charge of +1 the defect can capture a hole from the valence-band top, which frees 2.62 eV. The atoms then rearrange, by 5.6 amu^½ Å in mass-weighted distance, and give 0.56 eV to phonons, so the emission peaks at 2.05 eV. Of that relaxation, 0.29 eV is the correction for the cell's size, mostly for the ions' polarisation beyond it. The motion and its forces are only those within the cell. An atom moves by 1.5 Å or more, so that distance is too long if a like site lies nearer. By the forces that set off that motion, the phonons' mean energy is 189 meV, and so the Huang–Rhys factor is 3.0. That makes the band 0.77 eV wide at half its height in the cold, and 0.77 eV at 300 K. The two states' parabolas cross 1.9 eV up, which is the classical barrier to capture without light. Any error in HSE06's gap passes into these energies. This capture is at the level (+2/+1), 2.62 eV above the valence-band top and 2.57 eV below the conduction-band bottom. That isn't among the levels above, since the state at a charge of +1 misses being stable by 0.08 eV where it comes nearest. In that state, with one unpaired electron and 69% of the atoms' spin on five Rb and one H, one H atom nearby moves 2.7 Å, into the empty site, and then has 1 H at 0.79 Å, while one other H atom moves 2.6 Å, and 4 atoms have between them formed 2 H–H bonds of 0.78 Å.", "These further numbers aren't settled. A state at a charge of −1 isn't counted, since a carrier might trap itself more deeply. If it is counted, then by r²SCAN's own states, at +2, +1, 0, −1 and −2, the metastable (−1/−2) lies 1.78 eV below the conduction-band bottom. At a charge of −1 the search for a trapped hole found one that is bound by 3.56 eV, but only 12% of it lies on its leading atom.", "Whether a charge more positive than −1 is stable isn't known, since that turns on an energy that this method can't give.", "These numbers aren't settled, and are only for information. The charges that came out stable are +2, 0 and −2. With the Fermi level at the valence-band top, the formation energy came out at −0.60 eV at a charge of +1, 1.86 eV at 0 and 9.92 eV or less at −1. A bound isn't a run's energy, but that of the next charge with a weakly bound carrier added. Counted from the valence-band top, the runs put the level (+2/0) at 2.54 eV and the level (0/−2) at 4.15 eV. In mid-gap the formation energy came out at 1.86 eV.", "With the Fermi level less than 0.10 eV below the conduction-band bottom its energy is below zero, so it would form until it had pushed the Fermi level back.", "Only the nearest neighbours are listed, so longer bonds may be left out. HSE06 often makes so wide a gap too narrow, by a few tenths of an eV or, in the widest, by over 2 eV, so levels may lie further from one edge or both than is given, and one just inside the true gap may be missed. The edges' error also passes into the formation energies of charged states, and of those with a shallow or localised carrier."], "on_the_method": {"known_error": "This sort of defect wasn't checked systematically, but donors' levels deeper than 0.1 eV were 0.4 eV from measured ones on average, and anion vacancies' 0.6 eV; formation energies were 0.5 eV off for Schottky and Frenkel pairs, nearly all in halides, and a like calculation of neutral oxygen vacancies was 0.8 eV off."}}, "run_times": {"this_property": ["Our DFT code, r²SCAN single point (28 atoms, 24 k-points): 13 s on 4 vCPUs (AMD EPYC).", "Our DFT code, HSE06 single point with band energies (28 atoms, 18 k-points, bands at 4 k-points): 2.6 min on 16 vCPUs (AMD EPYC).", "Our DFT code, r²SCAN single point with band energies (28 atoms, 54 k-points, bands at 4 k-points): 7 s on 16 vCPUs (AMD EPYC).", "Our DFT code, r²SCAN DFPT Γ-point phonons, permittivity and Born charges with their ground state (28 atoms, 24 k-points, further k-points of its own for the field's response): 58 s on 16 vCPUs (AMD EPYC).", "pydefect, finite-size charge corrections, 39 runs: 2 to 6 s each on 4 vCPUs, summing to 90 s.", "Its runs, timed or not, include those on the perfect crystal, and any on an element, but not those behind its hull of competing phases."]}}